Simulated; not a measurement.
{"formula": "RbInSnCl6", "space_group": "P312", "property": "refractive index and optical absorption", "method": {"name": "r²SCAN+rVV10 by independent particles, moved to HSE06's gap, without excitons, local fields, phonons or spin–orbit coupling", "program": "dft", "known_error": "In our tests on 54 crystals with direct gaps over 1.2 eV, it missed the refractive index measured below the gap by 3% on average, while Abbe numbers were about a quarter too high, and absorption near the edge was often only half the measured."}, "notes": ["The onsets share the error of HSE06's gap. In our tests on 31 oxides and halides of Zn, Cd, Ga, In, Ge, Sn or Sb, HSE06's gap was nearly always narrower than the measured one, by 0.55 eV on average.", "Coordinates of k are in the reciprocal axes of the conventional cell.", "The remaining notes are on the crystal's structure and ground state.", "The gap of a halide in r²SCAN+rVV10 is typically 25 to 35% too narrow, by our tests."], "structure": {"cell": {"a": 7.076, "c": 6.732}, "sites": [["Rb", "1a", 0, 0, 0], ["In", "1d", "1/3", "2/3", 0.5], ["Sn", "1f", "2/3", "1/3", 0.5], ["Cl", "6l", 0.0329, 0.387, 0.2802]], "relaxed_in": "r²SCAN+rVV10", "starting_structure": "a calculated one from the Alexandria database"}, "values": {"refractive_index_at_long_wavelengths": 1.79, "electronic_permittivity": 3.19, "refractive_index_at_589_nm": 1.83, "refractive_index_at_589_nm_by_polarisation": {"across c": 1.85, "along c": 1.8}, "birefringence_at_long_wavelengths": 0.044, "birefringence_at_589_nm": 0.048, "abbe_number": 23, "onset_of_direct_absorption_at_1_per_μm_eV": 4.05, "onset_above_band_gap_eV": 0.34, "onset_of_direct_absorption_at_10_per_μm_eV": 4.85, "direct_absorption_at_589_nm_per_μm": 0, "efficiency_of_an_ideal_solar_cell_0.5_μm_thick_by_direct_absorption_percent": 0.0}, "ground_state": {"method": "r²SCAN+rVV10", "program": "dft", "energy_above_hull_meV_per_atom": 50, "magnetic_order": "none"}, "notes_on_the_results": {"notes": ["Every transition is moved up by 0.69 eV, which makes the least direct gap 4.05 eV, as in HSE06. The band gap in HSE06 is 3.71 eV, and without phonons nothing is absorbed between the two.", "The transition across r²SCAN+rVV10's least direct gap, at a point near k = (0.17, 0, 0), is weak: its Kane energy 2|p|²/m is 0.11 eV, as a mean over polarisations (0.17 across c and 0.00 along c). The first transition at that point whose mean Kane energy is 1 eV or more lies 1.68 eV higher.", "The polarisations' onsets lie close together: their spread, from where one reaches 1 per μm to where all do, is 0.04 eV.", "Up to 11 eV, the mean ε₂, smoothed by 0.1 eV, has 5 peaks, of which the lowest in energy and the most prominent are 2.6 at 5.0 eV, 4.8 at 5.5 eV, 4.7 at 7.1 eV and 5.3 at 7.7 eV."]}, "run_times": {"this_property": ["HSE06 single point with band energies (9 atoms, 3×3×3 k-mesh, bands at 7 k-points): 49 s on 16 vCPUs (Intel Xeon).", "r²SCAN+rVV10 single point with independent-particle optics (9 atoms, 80 k-points, 90 bands, k·p interpolation between the k-points): 43 s on 4 vCPUs (Intel Xeon).", "r²SCAN+rVV10 single point with independent-particle optics (9 atoms, 80 k-points, 1 k-point for the optics, 22 empty bands): 41 s on 4 vCPUs (Intel Xeon).", "Together these used 19 vCPU-minutes."]}}